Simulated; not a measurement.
{"subject": "Diffusion of As in place of Si, with one Si vacancy, at charge 0, along the Σ11 (332)[1-10] symmetric tilt boundary of Si (diamond)", "series": ["Vacancies, alone or with a guest, diffusing along the Σ11 (332)[1-10] symmetric tilt boundary of Si (diamond), in which the moving element or its charge changes", "Diffusion of As in place of Si, with one Si vacancy, at charge 0, along grain boundaries of Si (diamond), in which the boundary changes"], "method": "Plane-wave PAW r²SCAN, at a cutoff of 390 eV, with no spin–orbit coupling, zero-point energy, tunnelling or entropy. The periodic cell has 300 sites and one defect, 11.5 Å from its images. Its size is fixed, as are the atoms at its second boundary, 14.5 Å away. The perfect crystal's cell has 216 sites, and meshes that are about as dense. A learned potential proposed the defect's forms and the hops between them, some of several atoms at once, within about 4.5 Å of the boundary. An optimiser of ours then relaxed on r²SCAN's forces the forms that might be lowest, and the forms and saddles of the lowest routes, aiming at 0.03 eV/Å, on 3 k-points and with a Gaussian smearing of 0.01 eV. It passed by those of the host's hops that the potential, corrected by the case's DFT results, put about 0.3 eV or more under their route's top. Hops in which atoms pass from site to site in a ring round the cell were left out. Each relaxed hop was traced from end to end, in steps that move no atom by more than about 0.7 Å, so a short one may have no points but its ends and its top. No frequencies were calculated. Each energy is a single point on 3 k-points, with a search for lower electronic states, extrapolated from a smearing of 0.01 eV. In the hybrids that search is the program's lighter one. The other methods are such single points on r²SCAN's deciding structures, on 3 k-points, scaled to their own volume of Si: HSE06 (300 eV, lengths × 0.999), DD-PBE0 (300 eV, lengths × 1.0024) and PBEsol (300 eV, lengths × 0.9978). Lengths, charges and moments are r²SCAN's. DD-PBE0 is a dielectric-dependent hybrid, whose share of exact exchange, 0.085, is one over r²SCAN's electronic permittivity of the host. Levels are means over the k-points, counted from the perfect crystal's valence edge. One with little share near the defect is the host's. A route is a chain of hops that carries As on without end, at least partly along the named direction, and its migration barrier is its highest point over that defect's lowest form. A guest and its vacancy or extra atom travel together, within about half the cell's width, so routes on which they part are left out. Each migration barrier counts from the lowest state in its own cell, so where the boundary binds the mover it can have a higher one than the crystal and still carry more.", "known_errors": "In random cases with a gap, a second search, twice as hard and on another potential, changed the easiest direction's value by 0.14 eV on average (10% of the mean value), and by over 0.1 eV in 2 of 12, and the other direction's by 0.05 eV on average (3% of the mean value), and by over 0.1 eV in 1 of 10. In tests, mostly of metals' grain boundaries, a new search in a cell of about twice the area changed the easiest direction's value by 0.15 eV on average (8% of the mean value), and by over 0.1 eV in 7 of 12, and the other direction's by 0.13 eV on average (6% of the mean value), and by over 0.1 eV in 3 of 11. One ordered boundary or interface at 0 K isn't a real one, which is more disordered and has many routes.", "lab_check": "Too few measurements could be compared to pass or fail our migration barriers in semiconductors. The mean error of r²SCAN was 1.39 eV for 5 activation energies of guests in polycrystalline Si, two of them of one guest (51% of their size, with 4 of ours too low). A dopant's measured one includes the cost of forming the defect that carries it, which a migration barrier doesn't. Counted instead from the dopant on its site, as we did only afterwards, As's two values are 30 and 33% too low.", "clean_boundary": {"method": "r²SCAN", "crystal": "diamond", "sigma": 11, "disorientation_deg": 50.48, "energy_J_m2": 0.437, "excess_volume_A": 0.03, "work_of_separation_J_m2": 2.91, "roomiest_hole_radius_A": 2.64, "roomiest_hole_radius_in_the_bulk_A": 2.36, "repeat_in_coincidence_cells": 1, "found_by": "A search of 6,220 trials on interatomic potentials, ranked by the learned PET-MAD, varied the grains' slide, the boundary's number of atoms and its repeat, at the crystal's composition. r²SCAN relaxed the lowest candidates, and this is the lowest of those that ended soundly, or the simplest that ties with it."}, "gap_of_the_perfect_crystal_eV": {"r²SCAN": 0.77, "HSE06": 1.13, "DD-PBE0": 0.99, "PBEsol": 0.47}, "in_the_perfect_crystal": [{"defect": "As in place of Si, with one Si vacancy", "searched": {"PET-MAD": {"starts": 13, "forms": 4, "paths": 10}, "r²SCAN": {"forms": 3, "paths": 3, "further_tops_looked_at": 8}}, "forms": [{"form": "A", "As": {"neighbours_A": {"Si": [2.4, 2.4, 2.41]}, "next_atom_beyond_those_A": 3.55, "Voronoi_volume_A3": 24.2, "from_the_nearest_Si_site_A": 0.16, "Bader_charge_e": -0.92, "moment_muB": 0.02}, "emptiest_Si_site_before_it_was_emptied": {"neighbours_A": {"Si": [2.36, 2.36, 2.36, 2.36]}, "next_atom_beyond_those_A": 3.85, "Voronoi_volume_A3": 20.2}, "nearest_atom_to_that_site_now_A": 2.03, "As_to_that_A": 2.2, "levels": {"r²SCAN": {"highest_filled": {"eV": 0.03, "share_near_the_defect": 0.31}, "lowest_empty": {"eV": 0.67, "share_near_the_defect": 0.38}, "cell_moment_muB": 1.0}, "HSE06": {"highest_filled": {"eV": 0.08, "share_near_the_defect": 0.34}, "lowest_empty": {"eV": 1.01, "share_near_the_defect": 0.39}, "cell_moment_muB": 1.0}}, "over_the_lowest_form_eV": {"r²SCAN": 0.0}}, {"form": "B", "As": {"neighbours_A": {"Si": [2.4, 2.41, 2.42, 2.42]}, "next_atom_beyond_those_A": 3.72, "Voronoi_volume_A3": 21.1, "from_the_nearest_Si_site_A": 0.06, "Bader_charge_e": -1.19, "moment_muB": 0.0}, "emptiest_Si_site_before_it_was_emptied": {"neighbours_A": {"Si": [2.36, 2.36, 2.36, 2.36]}, "next_atom_beyond_those_A": 3.85, "Voronoi_volume_A3": 20.2}, "nearest_atom_to_that_site_now_A": 1.93, "As_to_that_A": 3.87, "levels": {"r²SCAN": {"highest_filled": {"eV": 0.18, "share_near_the_defect": 0.41}, "lowest_empty": {"eV": 0.69, "share_near_the_defect": 0.36}, "cell_moment_muB": 1.0}}, "over_the_lowest_form_eV": {"r²SCAN": 1.01}}, {"form": "C", "As": {"neighbours_A": {"Si": [2.42, 2.42, 2.43, 2.43]}, "next_atom_beyond_those_A": 3.84, "Voronoi_volume_A3": 21.4, "from_the_nearest_Si_site_A": 0.02, "Bader_charge_e": -1.21, "moment_muB": 0.0}, "emptiest_Si_site_before_it_was_emptied": {"neighbours_A": {"Si": [2.36, 2.36, 2.36, 2.36]}, "next_atom_beyond_those_A": 3.85, "Voronoi_volume_A3": 20.2}, "nearest_atom_to_that_site_now_A": 2.11, "As_to_that_A": 4.5, "levels": {"r²SCAN": {"highest_filled": {"eV": 0.19, "share_near_the_defect": 0.37}, "lowest_empty": {"eV": 0.77, "share_near_the_defect": 0.38}, "cell_moment_muB": 3.0}}, "over_the_lowest_form_eV": {"r²SCAN": 1.04}}], "main_hops": [{"hop": 1, "between_forms": ["A", "A"], "atoms_that_move_A": [["As", 2.04]], "As_at_the_top": {"neighbours_A": {"Si": [2.78, 2.79, 2.83, 2.83, 2.86, 2.86]}, "next_atom_beyond_those_A": 3.99, "Voronoi_volume_A3": 22.7, "Bader_charge_e": -0.28, "moment_muB": -0.02}, "levels": {"r²SCAN": {"highest_filled": {"eV": 0.05, "share_near_the_defect": 0.31}, "lowest_empty": {"eV": 0.41, "share_near_the_defect": 0.45}, "cell_moment_muB": -1.0}}, "top_over_its_two_ends_eV": {"r²SCAN": [1.08, 1.08]}, "top_over_the_lowest_form_eV": {"r²SCAN": 1.08}}, {"hop": 2, "between_forms": ["B", "A"], "atoms_that_move_A": [["Si", 1.73]], "Si_at_the_top": {"neighbours_A": {"Si": [2.42, 2.51], "As": [2.45]}, "next_atom_beyond_those_A": 2.98, "Voronoi_volume_A3": 22.0, "Bader_charge_e": 0.27, "moment_muB": -0.0}, "levels": {"r²SCAN": {"highest_filled": {"eV": 0.42, "share_near_the_defect": 0.45}, "lowest_empty": {"eV": 0.64, "share_near_the_defect": 0.46}}, "HSE06": {"highest_filled": {"eV": 0.36, "share_near_the_defect": 0.44}, "lowest_empty": {"eV": 0.83, "share_near_the_defect": 0.49}, "cell_moment_muB": 1.0}}, "top_over_its_two_ends_eV": {"r²SCAN": [0.12, 1.13]}, "top_over_the_lowest_form_eV": {"r²SCAN": 1.13}}, {"hop": 3, "between_forms": ["B", "C"], "atoms_that_move_A": [["Si", 1.69]], "Si_at_the_top": {"neighbours_A": {"Si": [2.4, 2.45, 2.46]}, "next_atom_beyond_those_A": 3.09, "Voronoi_volume_A3": 21.7, "Bader_charge_e": 0.15, "moment_muB": -0.09}, "levels": {"r²SCAN": {"highest_filled": {"eV": 0.22, "share_near_the_defect": 0.46}, "lowest_empty": {"eV": 0.71, "share_near_the_defect": 0.48}, "cell_moment_muB": -1.0}, "HSE06": {"highest_filled": {"eV": 0.31, "share_near_the_defect": 0.49}, "lowest_empty": {"eV": 1.03, "share_near_the_defect": 0.5}, "cell_moment_muB": 1.0}}, "top_over_its_two_ends_eV": {"r²SCAN": [0.13, 0.09]}, "top_over_the_lowest_form_eV": {"r²SCAN": 1.14}}], "lowest_route_in_any_direction": {"hops_in_a_repeat": 18, "repeat_A": 3.85, "highest_hop": 3, "migration_barrier_eV": {"r²SCAN": 1.14, "HSE06": 1.17, "DD-PBE0": 1.11, "PBEsol": 0.97}}}], "at_the_boundary": [{"defect": "As in place of Si, with one Si vacancy", "searched": {"PET-MAD": {"starts": 215, "forms": 158, "paths": 191}, "r²SCAN": {"forms": 31, "paths": 21, "further_tops_looked_at": 10}}, "forms": [{"form": "A", "As": {"height_A": 0.64, "neighbours_A": {"Si": [2.34, 2.37, 2.39]}, "next_atom_beyond_those_A": 3.26, "Voronoi_volume_A3": 23.6, "from_the_nearest_Si_site_A": 0.19, "moment_muB": 0.03}, "emptiest_Si_site_before_it_was_emptied": {"height_A": 0.17, "neighbours_A": {"Si": [2.3, 2.32, 2.35, 2.35]}, "next_atom_beyond_those_A": 3.54, "Voronoi_volume_A3": 19.3}, "nearest_atom_to_that_site_now_A": 1.89, "As_to_that_A": 2.18, "levels": {"r²SCAN": {"highest_filled": {"eV": -0.03, "share_near_the_defect": 0.43}, "lowest_empty": {"eV": 0.79, "share_near_the_defect": 0.3}, "cell_moment_muB": 1.0}, "HSE06": {"highest_filled": {"eV": 0.04, "share_near_the_defect": 0.45}, "lowest_empty": {"eV": 1.13, "share_near_the_defect": 0.33}, "cell_moment_muB": 1.0}}, "over_the_lowest_form_eV": {"r²SCAN": 0.0}}, {"form": "B", "As": {"height_A": 2.26, "neighbours_A": {"Si": [2.36, 2.37, 2.37]}, "next_atom_beyond_those_A": 3.32, "Voronoi_volume_A3": 22.4, "from_the_nearest_Si_site_A": 0.18, "moment_muB": 0.02}, "emptiest_Si_site_before_it_was_emptied": {"height_A": 2.76, "neighbours_A": {"Si": [2.29, 2.32, 2.33, 2.33]}, "next_atom_beyond_those_A": 3.39, "Voronoi_volume_A3": 18.9}, "nearest_atom_to_that_site_now_A": 1.75, "As_to_that_A": 2.19, "levels": {"r²SCAN": {"highest_filled": {"eV": 0.05, "share_near_the_defect": 0.38}, "lowest_empty": {"eV": 0.83, "share_near_the_defect": 0.33}, "cell_moment_muB": 1.0}}, "over_the_lowest_form_eV": {"r²SCAN": 0.25}}, {"form": "C", "As": {"height_A": 2.75, "neighbours_A": {"Si": [2.32, 2.36, 2.38]}, "next_atom_beyond_those_A": 3.26, "Voronoi_volume_A3": 22.3, "from_the_nearest_Si_site_A": 0.23, "moment_muB": -0.02}, "emptiest_Si_site_before_it_was_emptied": {"height_A": 2.12, "neighbours_A": {"Si": [2.32, 2.32, 2.33, 2.33]}, "next_atom_beyond_those_A": 3.58, "Voronoi_volume_A3": 19.4}, "nearest_atom_to_that_site_now_A": 1.91, "As_to_that_A": 2.17, "levels": {"r²SCAN": {"highest_filled": {"eV": 0.03, "share_near_the_defect": 0.35}, "lowest_empty": {"eV": 0.85, "share_near_the_defect": 0.34}, "cell_moment_muB": -1.0}}, "over_the_lowest_form_eV": {"r²SCAN": 0.35}}, {"form": "D", "As": {"height_A": 1.71, "neighbours_A": {"Si": [2.39, 2.4, 2.43, 2.46]}, "next_atom_beyond_those_A": 3.57, "Voronoi_volume_A3": 21.5, "from_the_nearest_Si_site_A": 0.08, "moment_muB": 0.0}, "emptiest_Si_site_before_it_was_emptied": {"height_A": 1.09, "neighbours_A": {"Si": [2.3, 2.37, 2.37, 2.37]}, "next_atom_beyond_those_A": 3.65, "Voronoi_volume_A3": 19.9}, "nearest_atom_to_that_site_now_A": 1.83, "As_to_that_A": 3.65, "levels": {"r²SCAN": {"highest_filled": {"eV": 0.47, "share_near_the_defect": 0.45}, "lowest_empty": {"eV": 0.95, "share_near_the_defect": 0.1}, "cell_moment_muB": 0.33}}, "over_the_lowest_form_eV": {"r²SCAN": 1.13}}, {"form": "E", "As": {"height_A": 1.76, "neighbours_A": {"Si": [2.39, 2.4, 2.42]}, "next_atom_beyond_those_A": 3.41, "Voronoi_volume_A3": 25.0, "from_the_nearest_Si_site_A": 0.17, "moment_muB": -0.01}, "emptiest_Si_site_before_it_was_emptied": {"height_A": 0.38, "neighbours_A": {"Si": [2.35, 2.37, 2.37, 2.48]}, "next_atom_beyond_those_A": 3.79, "Voronoi_volume_A3": 21.4}, "nearest_atom_to_that_site_now_A": 2.16, "As_to_that_A": 2.21, "levels": {"r²SCAN": {"highest_filled": {"eV": -0.09, "share_near_the_defect": 0.29}, "lowest_empty": {"eV": 0.45, "share_near_the_defect": 0.4}, "cell_moment_muB": -1.0}}, "over_the_lowest_form_eV": {"r²SCAN": 1.17}}, {"form": "F", "As": {"height_A": 0.35, "neighbours_A": {"Si": [2.44, 2.45, 2.5]}, "next_atom_beyond_those_A": 3.41, "Voronoi_volume_A3": 25.9, "from_the_nearest_Si_site_A": 0.28, "moment_muB": 0.03}, "emptiest_Si_site_before_it_was_emptied": {"height_A": 1.78, "neighbours_A": {"Si": [2.33, 2.33, 2.35, 2.4]}, "next_atom_beyond_those_A": 3.69, "Voronoi_volume_A3": 20.1}, "nearest_atom_to_that_site_now_A": 1.93, "As_to_that_A": 2.15, "levels": {"r²SCAN": {"highest_filled": {"eV": -0.1, "share_near_the_defect": 0.35}, "lowest_empty": {"eV": 0.56, "share_near_the_defect": 0.41}, "cell_moment_muB": 1.0}}, "over_the_lowest_form_eV": {"r²SCAN": 1.26}}, {"form": "G", "As": {"height_A": 2.76, "neighbours_A": {"Si": [2.34, 2.38, 2.39, 2.4]}, "next_atom_beyond_those_A": 3.3, "Voronoi_volume_A3": 19.6, "from_the_nearest_Si_site_A": 0.09, "moment_muB": 0.0}, "emptiest_Si_site_before_it_was_emptied": {"height_A": 1.78, "neighbours_A": {"Si": [2.33, 2.33, 2.35, 2.4]}, "next_atom_beyond_those_A": 3.69, "Voronoi_volume_A3": 20.1}, "nearest_atom_to_that_site_now_A": 1.95, "As_to_that_A": 3.74, "levels": {"r²SCAN": {"highest_filled": {"eV": 0.08, "share_near_the_defect": 0.41}, "lowest_empty": {"eV": 0.56, "share_near_the_defect": 0.42}, "cell_moment_muB": 1.0}}, "over_the_lowest_form_eV": {"r²SCAN": 1.52}}, {"form": "H", "As": {"height_A": 1.79, "neighbours_A": {"Si": [2.39, 2.39, 2.41, 2.48]}, "next_atom_beyond_those_A": 3.54, "Voronoi_volume_A3": 21.1, "from_the_nearest_Si_site_A": 0.04, "moment_muB": 0.0}, "emptiest_Si_site_before_it_was_emptied": {"height_A": 0.38, "neighbours_A": {"Si": [2.35, 2.37, 2.37, 2.48]}, "next_atom_beyond_those_A": 3.79, "Voronoi_volume_A3": 21.4}, "nearest_atom_to_that_site_now_A": 1.7, "As_to_that_A": 4.54, "host_atoms_well_off_their_sites": 1, "levels": {"r²SCAN": {"highest_filled": {"eV": 0.16, "share_near_the_defect": 0.42}, "lowest_empty": {"eV": 0.82, "share_near_the_defect": 0.33}, "cell_moment_muB": 0.33}}, "over_the_lowest_form_eV": {"r²SCAN": 1.58}}], "main_hops": [{"hop": 1, "between_forms": ["B", "C"], "atoms_that_move_A": [["As", 2.03]], "As_at_the_top": {"height_A": 2.44, "neighbours_A": {"Si": [2.59, 2.64, 2.65, 2.75, 2.79, 2.88]}, "next_atom_beyond_those_A": 3.31, "Voronoi_volume_A3": 20.5, "moment_muB": 0.03}, "levels": {"r²SCAN": {"highest_filled": {"eV": 0.06, "share_near_the_defect": 0.4}, "lowest_empty": {"eV": 0.51, "share_near_the_defect": 0.46}, "cell_moment_muB": 1.0}}, "top_over_its_two_ends_eV": {"r²SCAN": [1.35, 1.25]}, "top_over_the_lowest_form_eV": {"r²SCAN": 1.59}}, {"hop": 2, "between_forms": ["B", "one that isn't listed"], "atoms_that_move_A": [["Si", 2.1], ["Si", 2.06]], "Si_at_the_top": {"height_A": 2.74, "neighbours_A": {"Si": [2.29, 2.38, 2.53], "As": [2.41]}, "next_atom_beyond_those_A": 3.23, "Voronoi_volume_A3": 19.1, "moment_muB": 0.02}, "levels": {"r²SCAN": {"highest_filled": {"eV": 0.13, "share_near_the_defect": 0.49}, "lowest_empty": {"eV": 0.71, "share_near_the_defect": 0.4}, "cell_moment_muB": 0.33}, "HSE06": {"highest_filled": {"eV": 0.05, "share_near_the_defect": 0.47}, "lowest_empty": {"eV": 0.46, "share_near_the_defect": 0.54}, "cell_moment_muB": 1.0}}, "top_over_the_lowest_form_eV": {"r²SCAN": 1.81}}, {"hop": 3, "between_forms": ["C", "G"], "atoms_that_move_A": [["Si", 2.07], ["Si", 1.95], ["Si", 1.91]], "Si_at_the_top": {"height_A": 2.74, "neighbours_A": {"Si": [2.29, 2.34, 2.38, 2.56]}, "next_atom_beyond_those_A": 3.25, "Voronoi_volume_A3": 19.0, "moment_muB": 0.04}, "levels": {"r²SCAN": {"highest_filled": {"eV": 0.15, "share_near_the_defect": 0.51}, "lowest_empty": {"eV": 0.72, "share_near_the_defect": 0.42}, "cell_moment_muB": 0.33}, "HSE06": {"highest_filled": {"eV": 0.07, "share_near_the_defect": 0.48}, "lowest_empty": {"eV": 0.47, "share_near_the_defect": 0.56}, "cell_moment_muB": 1.0}}, "top_over_its_two_ends_eV": {"r²SCAN": [1.5, 0.33]}, "top_over_the_lowest_form_eV": {"r²SCAN": 1.84}}, {"hop": 4, "between_forms": ["E", "F"], "atoms_that_move_A": [["As", 2.02]], "As_at_the_top": {"height_A": 0.92, "neighbours_A": {"Si": [2.64, 2.65, 2.87, 2.89, 2.96, 3.08]}, "next_atom_beyond_those_A": 4.02, "Voronoi_volume_A3": 23.4, "moment_muB": 0.01}, "levels": {"r²SCAN": {"highest_filled": {"eV": 0.04, "share_near_the_defect": 0.42}, "lowest_empty": {"eV": 0.27, "share_near_the_defect": 0.47}, "cell_moment_muB": 0.33}}, "top_over_its_two_ends_eV": {"r²SCAN": [0.86, 0.77]}, "top_over_the_lowest_form_eV": {"r²SCAN": 2.03}}, {"hop": 5, "between_forms": ["E", "D"], "atoms_that_move_A": [["Si", 2.0]], "Si_at_the_top": {"height_A": 0.6, "neighbours_A": {"Si": [2.53, 2.68, 2.8, 2.91, 2.96], "As": [2.77]}, "next_atom_beyond_those_A": 3.6, "Voronoi_volume_A3": 21.5, "moment_muB": 0.07}, "levels": {"r²SCAN": {"highest_filled": {"eV": -0.03, "share_near_the_defect": 0.34}, "lowest_empty": {"eV": 0.27, "share_near_the_defect": 0.44}, "cell_moment_muB": 1.0}}, "top_over_its_two_ends_eV": {"r²SCAN": [0.88, 0.92]}, "top_over_the_lowest_form_eV": {"r²SCAN": 2.05}}, {"hop": 6, "between_forms": ["one that isn't listed", "one that isn't listed"], "atoms_that_move_A": [["Si", 1.96], ["Si", 1.56], ["Si", 1.09]], "Si_at_the_top": {"height_A": 1.57, "neighbours_A": {"Si": [2.6, 2.61, 2.66, 2.71, 2.72, 2.78]}, "next_atom_beyond_those_A": 3.68, "Voronoi_volume_A3": 19.7, "moment_muB": 0.04}, "levels": {"r²SCAN": {"highest_filled": {"eV": 0.01, "share_near_the_defect": 0.49}, "lowest_empty": {"eV": 0.22, "share_near_the_defect": 0.56}, "cell_moment_muB": 1.0}, "HSE06": {"highest_filled": {"eV": 0.1, "share_near_the_defect": 0.48}, "lowest_empty": {"eV": 0.47, "share_near_the_defect": 0.6}, "cell_moment_muB": 1.0}}, "top_over_the_lowest_form_eV": {"r²SCAN": 2.09}}, {"hop": 7, "between_forms": ["D", "H"], "atoms_that_move_A": [["Si", 2.08]], "Si_at_the_top": {"height_A": 0.85, "neighbours_A": {"Si": [2.49, 2.5, 2.58, 2.81, 3.11, 3.14]}, "next_atom_beyond_those_A": 3.82, "Voronoi_volume_A3": 21.4, "moment_muB": 0.03}, "levels": {"r²SCAN": {"highest_filled": {"eV": 0.09, "share_near_the_defect": 0.44}, "lowest_empty": {"eV": 0.32, "share_near_the_defect": 0.47}, "cell_moment_muB": 1.0}, "HSE06": {"highest_filled": {"eV": 0.16, "share_near_the_defect": 0.46}, "lowest_empty": {"eV": 0.59, "share_near_the_defect": 0.49}, "cell_moment_muB": 1.0}}, "top_over_its_two_ends_eV": {"r²SCAN": [1.01, 0.56]}, "top_over_the_lowest_form_eV": {"r²SCAN": 2.14}}], "lowest_route_along_[1-10]": {"hops_in_a_repeat": 8, "repeat_A": {"[1-10]": 3.85, "[11-3]": 0.0}, "highest_hop": 3, "migration_barrier_eV": {"r²SCAN": 1.84, "HSE06": 1.91, "DD-PBE0": 1.7, "PBEsol": 1.3}}, "lowest_route_along_[11-3]": {"hops_in_a_repeat": 58, "repeat_A": {"[1-10]": 3.85, "[11-3]": 18.06}, "highest_hop": 7, "migration_barrier_eV": {"r²SCAN": 2.14, "HSE06": 2.23, "DD-PBE0": 2.0, "PBEsol": 1.67}}}], "result": {"in the perfect crystal": {"migration_barrier_eV": {"r²SCAN": 1.14, "HSE06": 1.17, "DD-PBE0": 1.11, "PBEsol": 0.97}}, "along [1-10]": {"migration_barrier_eV": {"r²SCAN": 1.84, "HSE06": 1.91, "DD-PBE0": 1.7, "PBEsol": 1.3}}, "along [11-3]": {"migration_barrier_eV": {"r²SCAN": 2.14, "HSE06": 2.23, "DD-PBE0": 2.0, "PBEsol": 1.67}}, "segregation_energy_eV_negative_if_bound": {"r²SCAN": -1.26, "HSE06": -1.34, "DD-PBE0": -1.22, "PBEsol": -1.11}, "easiest_top_over_the_lowest_state_in_the_perfect_crystal_eV": {"r²SCAN": 0.58, "HSE06": 0.57, "DD-PBE0": 0.49, "PBEsol": 0.18}, "easiest_direction_less_the_perfect_crystal_eV": {"r²SCAN": 0.71, "HSE06": 0.74, "DD-PBE0": 0.6, "PBEsol": 0.33}, "agreement": "The methods agree on the sign. In r²SCAN, HSE06, DD-PBE0 and PBEsol the migration barrier is higher along the boundary. They span 0.41 eV, or 55% of the largest.", "with_the_segregation_energy_counted": {"about": "That difference plus the segregation energy is the change in the activation energy of the flux that this defect carries, while it's dilute and in equilibrium with the perfect crystal. A strongly bound one soon fills its sites, and then gains less. Another defect may carry more.", "easiest_direction_less_the_perfect_crystal_eV": {"r²SCAN": -0.55, "HSE06": -0.61, "DD-PBE0": -0.62, "PBEsol": -0.79}, "agreement": "The methods agree on the sign. In r²SCAN, HSE06, DD-PBE0 and PBEsol that flux has a lower activation energy along the boundary. They span 0.24 eV, or 30% of the largest."}, "log10_rates": {"about": "The common logarithm of (kT/h) exp(−E/kT), per second, with that migration barrier as E. The prefactor is assumed, and entropies and correlation are left out, so it may be off by a few powers of ten. It's for a defect that is already there.", "at_400_C": {"easiest direction": {"r²SCAN": -0.6, "HSE06": -1.2, "DD-PBE0": 0.4, "PBEsol": 3.4, "spread": 4.6}, "perfect crystal": {"r²SCAN": 4.6, "HSE06": 4.4, "DD-PBE0": 4.8, "PBEsol": 5.9, "spread": 1.5}}, "at_1000_C": {"easiest direction": {"r²SCAN": 6.1, "HSE06": 5.9, "DD-PBE0": 6.7, "PBEsol": 8.3, "spread": 2.4}, "perfect crystal": {"r²SCAN": 8.9, "HSE06": 8.8, "DD-PBE0": 9.0, "PBEsol": 9.6, "spread": 0.8}}}}, "structures": {"of": "As in place of Si, with one Si vacancy, at the boundary, relaxed in r²SCAN", "cell_A": [[11.549, 0.0, 0.0], [0.0, 18.0565, 0.0], [0.0, 0.0, 29.0763]], "boundary_at_z_A": 14.54, "symbols": "Si Si Si Si Si Si Si Si Si Si Si Si Si Si Si Si Si Si Si Si Si Si Si Si Si Si Si Si Si Si Si Si Si Si Si Si Si Si Si Si Si Si Si Si Si Si Si Si Si Si Si Si Si Si Si Si Si Si Si Si Si Si Si Si Si Si Si Si Si Si Si Si Si Si Si Si Si Si Si Si Si Si Si Si Si Si Si Si Si Si Si Si Si Si Si Si Si Si Si Si Si Si Si Si Si Si Si Si Si Si Si Si Si Si Si Si Si Si Si Si Si Si Si Si Si Si Si Si Si Si Si Si Si Si Si Si Si Si Si Si Si Si Si Si Si Si Si Si Si Si Si Si Si Si Si Si Si Si Si Si Si Si Si Si Si Si Si Si Si Si Si Si Si Si Si Si Si Si Si Si Si Si Si Si Si Si Si Si Si Si Si Si Si Si Si Si Si Si Si Si Si Si Si Si Si Si Si Si Si Si Si Si Si Si Si Si Si Si Si Si Si Si Si Si Si Si Si Si Si Si Si Si Si Si Si Si Si Si Si Si Si Si Si Si Si Si Si Si Si Si Si Si Si Si Si Si Si Si Si Si Si Si Si Si Si Si Si Si Si Si Si Si Si Si Si Si Si Si Si Si Si Si Si Si Si Si Si Si Si Si Si Si Si Si Si Si Si Si As", "lowest_form_A": [[1.92, 2.12, 0.17], [0.0, 5.42, 0.38], [0.0, 0.84, 0.59], [1.92, 4.23, 1.09], [1.92, 8.54, 1.34], [0.0, 7.3, 1.78], [1.92, 16.33, 27.29], [0.0, 17.57, 27.74], [0.0, 13.26, 27.99], [1.92, 9.87, 28.49], [1.92, 14.45, 28.7], [0.0, 11.14, 28.9], [5.77, 2.12, 0.17], [3.85, 5.42, 0.38], [3.85, 0.84, 0.59], [5.77, 4.23, 1.09], [5.77, 8.54, 1.34], [3.85, 7.3, 1.78], [5.77, 16.33, 27.29], [3.85, 17.57, 27.74], [3.85, 13.26, 27.99], [5.77, 9.87, 28.49], [5.77, 14.45, 28.7], [3.85, 11.14, 28.9], [9.62, 2.12, 0.17], [7.7, 5.42, 0.38], [7.7, 0.84, 0.59], [9.62, 4.23, 1.09], [9.62, 8.54, 1.34], [7.7, 7.3, 1.78], [9.62, 16.33, 27.29], [7.7, 17.57, 27.74], [7.7, 13.26, 27.99], [9.62, 9.87, 28.49], [9.62, 14.45, 28.7], [7.7, 11.14, 28.9], [1.92, 14.85, 2.08], [0.0, 11.52, 2.12], [1.93, 10.38, 2.76], [0.0, 0.21, 2.83], [0.0, 13.72, 2.87], [1.92, 16.96, 3.28], [1.92, 3.64, 3.39], [0.0, 2.36, 3.92], [0.0, 6.81, 4.14], [1.92, 5.58, 4.72], [1.93, 9.98, 5.01], [0.0, 13.33, 5.21], [0.0, 8.75, 5.52], [1.92, 16.61, 5.66], [1.93, 12.13, 5.91], [0.0, 1.97, 6.26], [0.0, 15.39, 6.31], [1.92, 0.7, 6.74], [1.92, 5.17, 7.05], [0.0, 3.94, 7.64], [0.0, 8.38, 7.84], [1.93, 11.73, 8.23], [1.92, 7.13, 8.38], [0.0, 14.99, 8.63], [0.01, 10.52, 8.9], [1.92, 0.33, 9.06], [1.93, 13.8, 9.32], [0.0, 17.14, 9.54], [0.0, 3.57, 10.03], [1.92, 2.27, 10.46], [1.92, 6.74, 10.71], [0.0, 5.56, 11.48], [0.03, 10.16, 11.27], [1.93, 13.4, 11.66], [1.99, 8.9, 11.71], [0.0, 16.73, 11.79], [1.92, 15.58, 12.42], [0.01, 12.26, 12.45], [1.9, 1.77, 12.81], [-0.0, 0.5, 13.23], [1.88, 3.65, 14.25], [-0.03, 5.06, 13.96], [1.92, 15.92, 14.72], [0.0, 12.62, 14.9], [0.0, 17.2, 15.14], [1.93, 13.8, 15.62], [1.93, 9.45, 15.82], [0.02, 10.72, 16.27], [1.93, 3.15, 16.66], [-0.02, 6.26, 16.19], [1.82, 7.52, 17.11], [-0.0, 17.84, 17.37], [-0.01, 4.27, 17.41], [1.93, 1.05, 17.84], [1.92, 14.39, 17.92], [-0.0, 15.69, 18.42], [0.01, 11.2, 18.63], [1.92, 12.44, 19.23], [1.87, 7.98, 19.39], [-0.01, 4.71, 19.74], [-0.0, 9.25, 19.98], [1.93, 1.43, 20.2], [1.92, 5.9, 20.43], [-0.0, 16.11, 20.74], [-0.0, 2.64, 20.84], [1.92, 17.35, 21.26], [1.92, 12.88, 21.55], [0.0, 14.14, 22.05], [-0.0, 9.65, 22.32], [1.92, 6.33, 22.75], [1.92, 10.91, 22.86], [-0.0, 3.07, 23.16], [-0.0, 7.54, 23.42], [1.92, 17.75, 23.58], [1.92, 4.27, 23.85], [-0.0, 0.92, 24.07], [0.0, 14.58, 24.37], [1.92, 15.81, 24.95], [1.92, 11.34, 25.18], [-0.0, 12.64, 25.69], [-0.0, 7.91, 25.79], [1.92, 4.68, 26.2], [1.92, 9.2, 26.26], [0.0, 1.34, 26.31], [1.92, 2.49, 26.96], [-0.0, 5.81, 26.99], [5.78, 14.85, 2.08], [3.85, 11.52, 2.12], [5.78, 10.38, 2.77], [3.85, 0.19, 2.82], [3.85, 13.72, 2.87], [5.78, 16.96, 3.28], [5.78, 3.64, 3.38], [3.85, 2.34, 3.88], [3.85, 6.81, 4.14], [5.78, 5.58, 4.71], [5.78, 9.98, 5.02], [3.85, 13.34, 5.22], [3.85, 8.75, 5.52], [5.78, 16.61, 5.65], [5.78, 12.14, 5.9], [3.85, 1.94, 6.2], [3.85, 15.4, 6.31], [5.78, 0.69, 6.72], [5.78, 5.16, 7.04], [3.85, 3.9, 7.53], [3.85, 8.37, 7.85], [5.78, 11.74, 8.22], [5.78, 7.12, 8.36], [3.85, 15.0, 8.64], [3.86, 10.53, 8.88], [5.78, 0.31, 9.05], [5.78, 13.8, 9.32], [3.84, 17.15, 9.55], [3.85, 3.47, 9.86], [5.77, 2.24, 10.43], [5.78, 6.71, 10.68], [3.84, 5.42, 11.18], [3.89, 10.19, 11.25], [5.78, 13.42, 11.66], [5.8, 8.87, 11.71], [3.84, 16.74, 11.8], [5.78, 15.6, 12.42], [3.86, 12.28, 12.45], [5.76, 1.73, 12.78], [3.83, 0.52, 13.24], [3.82, 4.8, 13.46], [5.76, 8.2, 13.92], [5.75, 3.61, 14.18], [3.84, 6.94, 14.32], [5.77, 15.92, 14.72], [3.85, 12.62, 14.9], [3.85, 17.2, 15.14], [5.78, 13.8, 15.62], [5.79, 9.49, 15.86], [3.85, 10.71, 16.28], [5.76, 3.18, 16.62], [3.84, 6.5, 16.6], [5.77, 7.65, 17.27], [3.85, 17.83, 17.37], [3.85, 4.32, 17.4], [5.77, 1.07, 17.82], [5.77, 14.38, 17.92], [3.85, 15.68, 18.42], [3.84, 11.2, 18.64], [5.77, 12.42, 19.22], [5.77, 8.05, 19.52], [3.85, 4.72, 19.74], [3.8, 9.23, 19.95], [5.77, 1.44, 20.19], [5.77, 5.91, 20.45], [3.85, 16.1, 20.74], [3.85, 2.66, 20.84], [5.77, 17.36, 21.25], [5.77, 12.87, 21.54], [3.85, 14.14, 22.05], [3.82, 9.64, 22.3], [5.77, 6.33, 22.77], [5.77, 10.88, 22.82], [3.85, 3.07, 23.16], [3.84, 7.54, 23.42], [5.77, 17.75, 23.57], [5.77, 4.27, 23.86], [3.85, 0.92, 24.07], [3.85, 14.58, 24.37], [5.77, 15.81, 24.95], [5.77, 11.32, 25.16], [3.85, 12.63, 25.69], [3.85, 7.91, 25.79], [5.77, 4.68, 26.2], [5.77, 9.2, 26.26], [3.85, 1.34, 26.31], [5.77, 2.48, 26.96], [3.85, 5.81, 26.99], [9.63, 14.85, 2.08], [7.7, 11.52, 2.12], [9.62, 10.38, 2.76], [7.7, 0.19, 2.82], [7.7, 13.72, 2.87], [9.63, 16.96, 3.28], [9.63, 3.64, 3.39], [7.7, 2.34, 3.88], [7.7, 6.81, 4.14], [9.63, 5.58, 4.72], [9.63, 9.98, 5.01], [7.71, 13.33, 5.22], [7.7, 8.75, 5.52], [9.63, 16.61, 5.66], [9.63, 12.13, 5.91], [7.7, 1.94, 6.2], [7.7, 15.4, 6.31], [9.63, 0.7, 6.74], [9.63, 5.16, 7.05], [7.7, 3.9, 7.53], [7.71, 8.37, 7.85], [9.63, 11.73, 8.24], [9.64, 7.12, 8.38], [7.71, 15.0, 8.64], [7.7, 10.52, 8.89], [9.64, 0.33, 9.06], [9.63, 13.79, 9.32], [7.71, 17.16, 9.55], [7.7, 3.47, 9.86], [9.64, 2.27, 10.46], [9.63, 6.72, 10.71], [7.7, 5.41, 11.18], [7.71, 10.17, 11.25], [9.63, 13.4, 11.66], [9.64, 8.88, 11.71], [7.71, 16.75, 11.8], [9.62, 15.58, 12.42], [7.7, 12.27, 12.46], [9.64, 1.76, 12.81], [7.7, 0.52, 13.24], [7.69, 4.77, 13.46], [9.51, 8.22, 13.9], [9.63, 3.63, 14.25], [7.66, 6.89, 14.34], [9.62, 15.92, 14.72], [7.71, 12.62, 14.91], [7.7, 17.2, 15.14], [9.63, 13.8, 15.62], [9.65, 9.47, 15.84], [7.72, 10.72, 16.3], [9.6, 3.14, 16.66], [7.68, 6.49, 16.62], [9.71, 7.52, 17.1], [7.69, 17.82, 17.37], [7.68, 4.31, 17.41], [9.61, 1.05, 17.84], [9.62, 14.39, 17.92], [7.69, 15.68, 18.42], [7.71, 11.21, 18.64], [9.63, 12.44, 19.22], [9.67, 7.98, 19.39], [7.69, 4.71, 19.75], [7.74, 9.23, 19.96], [9.62, 1.43, 20.2], [9.62, 5.9, 20.43], [7.7, 16.1, 20.74], [7.69, 2.65, 20.84], [9.62, 17.35, 21.26], [9.63, 12.88, 21.54], [7.7, 14.13, 22.05], [7.72, 9.64, 22.3], [9.62, 6.33, 22.75], [9.63, 10.91, 22.86], [7.7, 3.07, 23.16], [7.7, 7.54, 23.42], [9.62, 17.75, 23.58], [9.62, 4.27, 23.85], [7.7, 0.92, 24.07], [7.7, 14.58, 24.37], [9.62, 15.81, 24.95], [9.62, 11.34, 25.18], [7.69, 12.63, 25.69], [7.7, 7.91, 25.79], [9.62, 4.68, 26.2], [9.62, 9.2, 26.26], [7.7, 1.34, 26.31], [9.62, 2.49, 26.96], [7.7, 5.81, 26.99], [1.77, 8.08, 13.9]], "top_of_the_easiest_route_A": [[1.92, 2.12, 0.17], [0.0, 5.42, 0.38], [0.0, 0.84, 0.59], [1.92, 4.23, 1.09], [1.92, 8.54, 1.34], [0.0, 7.3, 1.78], [1.92, 16.33, 27.29], [0.0, 17.57, 27.74], [0.0, 13.26, 27.99], [1.92, 9.87, 28.49], [1.92, 14.45, 28.7], [0.0, 11.14, 28.9], [5.77, 2.12, 0.17], [3.85, 5.42, 0.38], [3.85, 0.84, 0.59], [5.77, 4.23, 1.09], [5.77, 8.54, 1.34], [3.85, 7.3, 1.78], [5.77, 16.33, 27.29], [3.85, 17.57, 27.74], [3.85, 13.26, 27.99], [5.77, 9.87, 28.49], [5.77, 14.45, 28.7], [3.85, 11.14, 28.9], [9.62, 2.12, 0.17], [7.7, 5.42, 0.38], [7.7, 0.84, 0.59], [9.62, 4.23, 1.09], [9.62, 8.54, 1.34], [7.7, 7.3, 1.78], [9.62, 16.33, 27.29], [7.7, 17.57, 27.74], [7.7, 13.26, 27.99], [9.62, 9.87, 28.49], [9.62, 14.45, 28.7], [7.7, 11.14, 28.9], [1.93, 14.84, 2.08], [0.0, 11.51, 2.12], [1.93, 10.37, 2.77], [0.0, 0.18, 2.82], [0.0, 13.7, 2.88], [1.93, 16.94, 3.27], [1.93, 3.63, 3.38], [0.0, 2.33, 3.87], [0.01, 6.8, 4.13], [1.93, 5.57, 4.71], [1.93, 9.96, 5.01], [0.0, 13.3, 5.22], [0.01, 8.73, 5.51], [1.93, 16.58, 5.64], [1.93, 12.11, 5.92], [0.01, 1.92, 6.19], [0.0, 15.37, 6.3], [1.92, 0.66, 6.69], [1.94, 5.13, 7.03], [0.05, 3.83, 7.57], [0.01, 8.34, 7.83], [1.93, 11.69, 8.24], [1.94, 7.09, 8.36], [-0.0, 14.95, 8.62], [0.0, 10.48, 8.9], [1.94, 0.31, 9.01], [1.92, 13.76, 9.32], [0.02, 17.12, 9.48], [0.13, 3.35, 9.91], [2.09, 2.08, 10.58], [1.95, 6.66, 10.67], [0.04, 5.33, 11.18], [-0.0, 10.12, 11.27], [1.9, 13.38, 11.66], [1.93, 8.82, 11.73], [-0.02, 12.24, 12.47], [2.88, 1.04, 12.98], [0.24, 0.54, 13.26], [0.13, 4.6, 13.44], [1.93, 8.13, 13.94], [2.09, 3.28, 14.14], [0.06, 6.76, 14.35], [1.87, 15.94, 14.74], [-0.04, 12.63, 14.91], [-0.08, 17.2, 15.12], [1.9, 13.81, 15.62], [1.91, 9.49, 15.85], [-0.02, 10.73, 16.3], [1.95, 3.16, 16.62], [-0.0, 6.51, 16.65], [1.92, 7.66, 17.29], [-0.02, 17.86, 17.35], [0.01, 4.31, 17.4], [1.9, 1.09, 17.85], [1.9, 14.42, 17.92], [-0.02, 15.71, 18.41], [-0.02, 11.24, 18.64], [1.91, 12.46, 19.23], [1.92, 8.07, 19.54], [0.0, 4.72, 19.74], [-0.01, 9.3, 20.03], [1.9, 1.46, 20.21], [1.92, 5.92, 20.44], [-0.02, 16.13, 20.73], [-0.02, 2.67, 20.85], [1.91, 17.38, 21.26], [1.92, 12.9, 21.55], [-0.01, 14.16, 22.05], [-0.01, 9.69, 22.35], [1.92, 6.34, 22.77], [1.92, 10.94, 22.88], [-0.01, 3.09, 23.17], [-0.01, 7.55, 23.42], [1.91, 17.76, 23.58], [1.92, 4.28, 23.86], [-0.01, 0.93, 24.07], [-0.01, 14.6, 24.37], [1.92, 15.82, 24.95], [1.92, 11.36, 25.2], [-0.0, 12.65, 25.7], [-0.0, 7.92, 25.8], [1.92, 4.68, 26.2], [1.92, 9.21, 26.26], [-0.0, 1.35, 26.32], [1.92, 2.49, 26.96], [-0.0, 5.81, 27.0], [5.78, 14.84, 2.08], [3.85, 11.51, 2.12], [5.78, 10.37, 2.77], [3.85, 0.18, 2.81], [3.85, 13.7, 2.88], [5.78, 16.94, 3.27], [5.78, 3.62, 3.38], [3.85, 2.33, 3.87], [3.86, 6.8, 4.13], [5.79, 5.57, 4.71], [5.78, 9.96, 5.02], [3.86, 13.31, 5.23], [3.86, 8.73, 5.51], [5.78, 16.58, 5.64], [5.78, 12.11, 5.93], [3.85, 1.91, 6.18], [3.85, 15.38, 6.31], [5.78, 0.66, 6.7], [5.8, 5.13, 7.03], [3.87, 3.87, 7.51], [3.86, 8.34, 7.83], [5.78, 11.7, 8.25], [5.79, 7.09, 8.35], [3.85, 14.96, 8.64], [3.85, 10.48, 8.9], [5.77, 0.29, 9.02], [5.77, 13.78, 9.33], [3.83, 17.13, 9.52], [3.87, 3.42, 9.82], [5.8, 2.22, 10.41], [5.79, 6.67, 10.67], [3.87, 5.35, 11.16], [3.85, 10.13, 11.27], [5.7, 13.48, 11.68], [5.78, 8.83, 11.73], [1.93, 15.57, 12.44], [5.62, 15.73, 12.41], [3.83, 12.26, 12.46], [5.56, 1.65, 12.71], [3.69, -1.08, 11.8], [3.87, 4.71, 13.45], [5.78, 8.12, 13.94], [5.79, 3.53, 14.14], [3.84, 6.84, 14.36], [5.57, 16.11, 14.7], [3.82, 12.64, 14.91], [3.61, 17.49, 15.0], [5.69, 13.93, 15.58], [5.76, 9.48, 15.85], [3.84, 10.73, 16.29], [5.78, 3.18, 16.6], [3.84, 6.51, 16.66], [5.77, 7.65, 17.29], [3.79, 17.87, 17.31], [3.86, 4.32, 17.41], [5.73, 1.09, 17.8], [5.74, 14.44, 17.9], [3.82, 15.73, 18.39], [3.84, 11.24, 18.64], [5.76, 12.47, 19.2], [5.77, 8.07, 19.54], [3.85, 4.73, 19.75], [3.84, 9.3, 20.03], [5.75, 1.46, 20.18], [5.77, 5.92, 20.44], [3.83, 16.14, 20.72], [3.83, 2.67, 20.85], [5.76, 17.38, 21.25], [5.76, 12.9, 21.54], [3.84, 14.17, 22.04], [3.84, 9.69, 22.35], [5.77, 6.34, 22.77], [5.77, 10.94, 22.87], [3.84, 3.08, 23.17], [3.84, 7.55, 23.42], [5.76, 17.76, 23.57], [5.76, 4.28, 23.86], [3.84, 0.93, 24.07], [3.84, 14.6, 24.36], [5.77, 15.82, 24.95], [5.77, 11.36, 25.19], [3.84, 12.65, 25.69], [3.85, 7.92, 25.8], [5.77, 4.68, 26.2], [5.77, 9.21, 26.26], [3.85, 1.34, 26.31], [5.77, 2.49, 26.96], [3.85, 5.81, 27.0], [9.62, 14.84, 2.08], [7.7, 11.51, 2.12], [9.63, 10.37, 2.77], [7.7, 0.18, 2.82], [7.7, 13.7, 2.87], [9.63, 16.94, 3.27], [9.63, 3.63, 3.38], [7.71, 2.33, 3.88], [7.72, 6.79, 4.14], [9.64, 5.56, 4.72], [9.63, 9.96, 5.01], [7.7, 13.3, 5.22], [7.71, 8.73, 5.52], [9.62, 16.58, 5.64], [9.63, 12.11, 5.92], [7.71, 1.91, 6.2], [7.7, 15.37, 6.3], [9.64, 0.66, 6.71], [9.67, 5.11, 7.05], [7.73, 3.86, 7.53], [7.72, 8.34, 7.84], [9.63, 11.7, 8.24], [9.64, 7.08, 8.36], [7.69, 14.96, 8.62], [7.7, 10.48, 8.91], [9.62, 0.28, 9.04], [9.61, 13.77, 9.32], [7.69, 17.12, 9.52], [7.75, 3.42, 9.85], [9.69, 2.2, 10.44], [9.66, 6.66, 10.68], [7.72, 5.37, 11.16], [7.69, 10.14, 11.29], [9.61, 13.38, 11.66], [9.63, 8.82, 11.74], [7.62, 16.75, 11.77], [9.52, 15.56, 12.45], [7.64, 12.31, 12.46], [9.7, 1.66, 12.77], [7.62, 0.53, 13.19], [7.73, 4.71, 13.44], [9.66, 8.07, 13.94], [9.68, 3.54, 14.16], [7.71, 6.84, 14.35], [9.52, 15.95, 14.73], [7.63, 12.69, 14.91], [7.59, 17.25, 15.11], [9.58, 13.82, 15.62], [9.62, 9.48, 15.83], [7.68, 10.75, 16.27], [9.63, 3.19, 16.61], [7.69, 6.51, 16.65], [9.62, 7.66, 17.28], [7.66, 17.87, 17.35], [7.7, 4.32, 17.4], [9.6, 1.09, 17.82], [9.6, 14.42, 17.92], [7.67, 15.72, 18.4], [7.69, 11.23, 18.63], [9.61, 12.46, 19.22], [9.62, 8.07, 19.53], [7.69, 4.72, 19.74], [7.69, 9.3, 20.02], [9.61, 1.46, 20.18], [9.62, 5.92, 20.44], [7.68, 16.13, 20.72], [7.68, 2.66, 20.84], [9.61, 17.38, 21.25], [9.61, 12.9, 21.55], [7.69, 14.16, 22.04], [7.69, 9.69, 22.35], [9.62, 6.34, 22.76], [9.62, 10.94, 22.88], [7.69, 3.08, 23.16], [7.7, 7.55, 23.42], [9.61, 17.76, 23.57], [9.61, 4.28, 23.86], [7.69, 0.93, 24.07], [7.69, 14.6, 24.37], [9.62, 15.82, 24.95], [9.62, 11.36, 25.2], [7.69, 12.65, 25.69], [7.7, 7.92, 25.8], [9.62, 4.68, 26.2], [9.62, 9.21, 26.26], [7.7, 1.34, 26.31], [9.62, 2.49, 26.96], [7.69, 5.81, 27.0], [-0.04, 16.72, 11.79]]}, "run_times": ["search for forms and paths on the learned potential PET-MAD (299 atoms): 5,638 s on 16 vCPUs (AMD EPYC).", "r²SCAN relaxations of forms, paths and saddles in the DFT code, 21 runs (299 atoms): 41 to 769 s each on one H100.", "search for forms and paths on the learned potential PET-MAD, 12 runs (215 to 299 atoms): 4 to 2,826 s each on 8 vCPUs (AMD EPYC, Intel Xeon).", "force constants on the learned potential PET-MAD, from which DFT's optimiser starts, 8 runs (299 atoms): 89 to 561 s each on 8 vCPUs (AMD EPYC, Intel Xeon).", "r²SCAN single point, with a search for lower electronic states, in the DFT code, 15 runs (299 atoms): 32 to 55 s each on one H100.", "HSE06 stresses of the perfect crystal, for its lattice, in the DFT code (2 atoms): 7 s on 16 vCPUs (AMD EPYC).", "HSE06 single point, with a search for lower electronic states, in the DFT code, 7 runs (216 to 300 atoms): 27 to 83 s each on one H100.", "r²SCAN electronic permittivity of the perfect crystal (2 atoms): 3 s on 16 vCPUs (AMD EPYC).", "DD-PBE0 stresses of the perfect crystal, for its lattice, in the DFT code (2 atoms): 12 s on 16 vCPUs (AMD EPYC).", "DD-PBE0 single point, with a search for lower electronic states, in the DFT code, 6 runs (299 to 300 atoms): 34 to 81 s each on one H100.", "PBEsol stresses of the perfect crystal, for its lattice, in the DFT code (2 atoms): 3 s on 16 vCPUs (AMD EPYC).", "PBEsol single point, with a search for lower electronic states, in the DFT code, 6 runs (299 to 300 atoms): 13 to 29 s each on one H100.", "r²SCAN single point, with a search for lower electronic states, in the DFT code, 2 runs (216 to 300 atoms): 206 to 835 s each on 16 vCPUs (AMD EPYC, AMD EPYC 9755).", "r²SCAN band edges of the perfect crystal (2 atoms): 3 s on 16 vCPUs (AMD EPYC).", "HSE06 band edges of the perfect crystal (2 atoms): 5 s on 16 vCPUs (AMD EPYC).", "DD-PBE0 band edges of the perfect crystal (2 atoms): 5 s on 16 vCPUs (AMD EPYC).", "PBEsol band edges of the perfect crystal (2 atoms): 3 s on 16 vCPUs (AMD EPYC).", "r²SCAN relaxations of forms, paths and saddles in the DFT code, 9 runs (215 atoms): 433 to 5,968 s each on 16 vCPUs (AMD EPYC, Intel Xeon).", "r²SCAN single point, with a search for lower electronic states, in the DFT code, 6 runs (215 atoms): 22 to 43 s each on one H200.", "HSE06 single point, with a search for lower electronic states, in the DFT code, 3 runs (215 atoms): 27 to 51 s each on one H200.", "DD-PBE0 single point, with a search for lower electronic states, in the DFT code, 4 runs (215 to 216 atoms): 28 to 39 s each on one H200.", "PBEsol single point, with a search for lower electronic states, in the DFT code, 3 runs (215 to 216 atoms): 182 to 634 s each on 8 vCPUs (AMD EPYC).", "PBEsol single point, with a search for lower electronic states, in the DFT code, in which at least one calculation stopped for want of memory (215 atoms): 534 s on 8 vCPUs (AMD EPYC).", "PBEsol single point, with a search for lower electronic states, in the DFT code (215 atoms): 275 s on 16 vCPUs (AMD EPYC)."]}